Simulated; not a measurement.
{"formula": "K3LiNiO4", "space_group": "C2/c", "property": "effective masses", "method": {"name": "r²SCAN+U without spin–orbit coupling or phonons, as the bare bands' conductivity masses, averaged over each edge's carriers at 300 K", "program": "The DFT code and BoltzTraP2 26.3.1"}, "notes": ["A carrier's mass is the harmonic mean over directions.", "The distance to the next band is the least at one k-point, among the states within 0.1 eV of the edge.", "A density-of-states mass is that of one band with both spins which would hold as many carriers.", "The moments are held in their order, which a real crystal may have lost at 300 K. Another order, even of nearly the same energy, can halve or double a heavy mass.", "Values are capped at 50 mₑ. A heavier mass is only rough, and the interpolation's noise can make it far too light.", "These masses can depend strongly on the U, and with the same U two codes differed by a quarter in one of our tests. Real carriers in such a crystal may hop as small polarons, which are left out.", "Coordinates of k are in the reciprocal axes of the conventional cell.", "The remaining notes are on the crystal's structure and ground state.", "In our tests on oxides, the gap in r²SCAN with a U missed measured ones by 0.5 eV on average, and was about as often too wide as too narrow.", "r²SCAN+U can choose the wrong magnetic order, or give one to a crystal that really has none."], "caution": "Some of these results are doubtful; see the notes after them.", "structure": {"cell": {"a": 10.466, "b": 9.425, "c": 5.717, "beta": 104.36}, "sites": [["K", "4e", 0, 0.0962, 0.25], ["K", "8f", 0.1559, 0.4105, 0.4892], ["Li", "4e", 0, 0.7735, 0.25], ["Ni", "4c", 0.25, 0.25, 0], ["O", "8f", 0.0951, 0.3191, 0.0308], ["O", "8f", 0.1627, 0.1355, 0.7591]], "relaxed_in": "r²SCAN+U (U = 2.4 eV on Ni)", "starting_structure": "a calculated one from the Open Quantum Materials Database"}, "values": {"electron_mass_mₑ": 4.0, "electron_masses_by_direction_mₑ": {"at 13° from the normal to the bc plane": 2.8, "along b": 4.5, "at 13° from c": 6.3}, "electron_density_of_states_mass_mₑ": 2.1, "effective_density_of_conduction_states_at_300_K_per_cm3": 7.8e+19, "conduction_bottom_at": "zone-boundary point k = (1, 0, 0)", "distance_to_the_next_conduction_band_of_its_spin_eV": 0.05, "distance_to_the_conduction_bottom_of_the_other_spin_eV": 1.68, "hole_mass_mₑ": 12, "hole_masses_by_direction_mₑ": {"at 6° from the normal to the bc plane": 5.0, "at 6° from c": 29, "along b": "over 50"}, "hole_density_of_states_mass_mₑ": 11, "effective_density_of_valence_states_at_300_K_per_cm3": 9.8e+20, "valence_top_at": "near k = (0.58, 0, −0.17)", "distance_to_the_next_valence_band_of_its_spin_eV": 0.0, "distance_to_the_valence_top_of_the_other_spin_eV": 0.21}, "ground_state": {"method": "r²SCAN+U", "program": "dft", "energy_above_hull_meV_per_atom": 57, "magnetic_order": "ferromagnetic", "kind_of_order_is_decided_in_this_method": false}, "notes_on_the_results": {"notes": ["Holes, whose edge lies at a point near k = (0.58, 0, −0.17): 4.97 mₑ at 6° from the normal to the bc plane, 28.7 at 6° from c and 61 along b, with a harmonic mean of 11.9. Their density-of-states mass, that of one band with both spins which would hold as many carriers as all their valleys do, is 11.5 mₑ. At the edge's own wavevector, the next band of its spin lies 0.12 eV lower. Among the states within 0.1 eV of the edge, that vertical distance falls to zero. The other spin's edge lies about 0.21 eV lower.", "HSE06 puts the valence top at zone-boundary point k = (1, 0, 0), so the holes' masses may differ from these.", "The gap of these bands, 0.57 eV, is well under HSE06's, 1.48, but HSE06 can overstate the gaps of such compounds, so either may be the nearer.", "The real crystal may be a metal, without these band edges.", "The remaining notes are on the crystal's structure and ground state.", "The magnetic order is undecided, since the lowest states are too close to rank with confidence.", "The gap depends on the order: in r²SCAN+U and on the same k-points, another state, with opposed spins and no net moment, has a gap that is 0.14 eV wider."], "on_the_method": {"known_error": "We have no test on magnets or on bands as narrow as its electrons' and holes', whose masses depend strongly on the functional and the U, and whose real carriers often hop as small polarons."}}, "run_times": {"this_property": ["r²SCAN+U single point with band energies, 6 runs (18 atoms, 144 k-points, spin-polarised): from 27 s (bands at 66 k-points) to 82 s (bands at 295 k-points) on 16 vCPUs (Intel Xeon), summing to 5.7 min.", "BoltzTraP2, band interpolation and Boltzmann transport (18 atoms, 12 bands, 418 irreducible k-points): 6 s on 4 vCPUs (AMD EPYC).", "Together these used 91 vCPU-minutes."]}}